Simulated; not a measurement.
{"formula": "Ba2CoMoO6", "space_group": "Fm-3m", "property": "band gap", "method": {"name": "HSE06, without phonons or spin–orbit coupling", "program": "dft", "known_error": "In our tests on 44 magnetic insulators of 3d metals, HSE06 missed the measured gap, mostly an edge of absorption, by 0.7 eV on average, and was usually too wide."}, "notes": ["Whether the gap is direct is judged in the zone of the magnetic cell, which is twice as large as the crystal's primitive cell and folds its bands.", "Excitations within a partly filled d shell can absorb light far below this gap.", "The remaining notes are on the crystal's structure and ground state.", "r²SCAN+U can choose the wrong magnetic order, or give one to a crystal that really has none."], "values": {"band_gap_eV": 2.77, "gap_type": "indirect", "least_direct_gap_eV": 2.83, "sizes_of_the_largest_moments_within_atomic_spheres_μB": {"Co": 2.66}}, "measured": ["Measured: ordered moment 2 μB (for Co, 4 K, neutron diffraction)."], "structure": {"cell": {"a": 8.104}, "sites": [["Ba", "8c", 0.25, 0.25, 0.25], ["Co", "4a", 0, 0, 0], ["Mo", "4b", 0.5, 0.5, 0.5], ["O", "24e", 0.2623, 0, 0]], "relaxed_in": "r²SCAN+U (U = 2.3 eV on Co and 2.7 eV on Mo)", "starting_structure": "a measured one from the Crystallography Open Database"}, "ground_state": {"method": "r²SCAN+U", "program": "dft", "energy_above_hull_meV_per_atom": 0, "band_gap_eV": 2.19, "magnetic_order": "antiferromagnetic"}, "run_times": {"this_property": ["HSE06 single point with band energies (20 atoms, 30 k-points, bands at 3 k-points, spin-polarised): 4.9 min on 16 vCPUs (AMD EPYC)."]}}